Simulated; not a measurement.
{"material": "amorphous SiO₂/largely crystalline HfO₂ with an oxide layer of 75% Cs and 25% Mg", "family": "dipole layers between amorphous silica and largely crystalline hafnia", "design": {"dopant": "Cs", "codopant": "Mg", "share": 25}, "added_cations_1e14_per_cm2": {"Cs": 5.44, "Mg": 1.81}, "method": "Learned potentials made this structure. NEP89 quenched the two films, and PET-MAD relaxed them, and then, with every mass set to 25 u, melted the middle of the stack at 5000 K, held it at 3200 K for 4.5 ps, cooled it to 1400 K in 9 ps and then to 100 K, and relaxed it. r²SCAN at 500 eV (PAW, Γ point, dipole correction) then relaxed it for up to 12 steps, towards 0.12 eV/Å. Atoms tagged 0 stayed where the potentials put them, and those tagged 2 moved as one body. The undoped stacks' and crystalline oxides' values were calculated beforehand in the DFT code, with the same PAW files. A threshold shift is the vacuum step of a blank, which is the same stack with a layer of HfO₂, less this stack's.", "check_against_measurements": "This method missed its check: for six elements, differences between mean shifts were 0.32 V off, where 0.25 was allowed and predicting no change gives 0.44. That supports a large change's direction, and not its size. The other quantities are unchecked. No measured shift was compared for Cs.", "limits": "There is no silicon channel, gate metal or fixed charge, and the layer was put at the interface by hand. The potentials have no explicit long-range electrostatics. PET-MAD's energies favour large dipoles more than r²SCAN's do, so it probably exaggerates differences between layers. The slab's free faces can set its gap. The melt's height is fixed by an assumed volume for each oxide, which the added thickness mostly repeats.", "note": "This is one small glass. Its step scatters from glass to glass by 0.6 to 1.2 V, depending on the layer, so only the mean of many is a prediction. A state's shares are as the DFT code divides it among the atoms, and another division would give other shares.", "zero_of_the_shifts": "The blank only adds HfO₂ to HfO₂, which should shift nothing, yet its vacuum step lies 0.26 ± 0.05 V from that of the stack with no layer, for an unknown cause. So the zero of these shifts is unsure by about that much, and those from the blank were mostly more negative than the measured ones.", "threshold_shift_of_all_cells_V": {"mean": -1.752, "standard_error": 0.116, "cells": 122, "mean_from_the_stack_with_no_layer": -1.481}, "r2SCAN": {"vacuum_step_hafnia_less_silica_eV": 1.804, "slab_gap_eV": 2.266, "highest_filled_state_shares": {"Si": 0.0, "O": 0.95, "Hf": 0.04, "Cs": 0.0, "Mg": 0.0}, "lowest_empty_state_shares": {"Si": 0.25, "O": 0.68, "Hf": 0.0, "Cs": 0.07, "Mg": 0.0}, "threshold_shift_V": -3.717, "largest_force_left_eV_per_angstrom": 0.307, "dopants": {"Cs": {"effective_coordination_number": 4.19, "oxygen_bond_angstrom": 2.961, "share_of_its_oxygens_on_Si": 0.38, "share_of_its_oxygens_on_Hf": 0.62}, "Mg": {"effective_coordination_number": 4.43, "oxygen_bond_angstrom": 2.016, "share_of_its_oxygens_on_Si": 0.12, "share_of_its_oxygens_on_Hf": 0.88}}, "Si_O_Si_bridges": 47, "oxygens_on_one_Si": 2, "O_O_bonds": 0}, "structure_from_the_learned_potentials": {"cell_angstrom": [10.5, 10.5, 30.0], "elements": "Si Si O O O O Si Si O Si Si Si O O Si O O O O O Si Si Si O Si Si O O Si Si O Si O O O O O Si Si O O O O O O O O O O O Si O Si O O O Si O O O Si O O O O O O O O Si Si O O O O O O O O Hf Hf O Hf Hf O O Hf O O Hf Hf O O O Hf O O O O O O O Hf O O Hf Hf Hf Hf O O Hf Hf O O O Hf Hf O O O O O O Hf O O Hf Hf O O O O Hf O O Hf O O O Hf O Hf O Cs Cs Mg Cs Cs O O Cs O Cs Mg O O", "tags": "0101000101110111110101010110000011101111000110111011010110100001100110101222221122222221122112121212111111122221122122211121221212122111112211111111111111111", "positions_angstrom": [[0.085, 1.847, 6.366], [1.058, 8.164, 9.447], [5.733, 1.923, 9.029], [1.428, 2.671, 11.514], [9.48, 2.924, 5.735], [9.494, 8.159, 6.306], [8.336, 3.964, 6.362], [1.344, 8.571, 12.622], [6.788, 7.422, 6.077], [3.049, 2.964, 11.456], [6.876, 1.808, 10.148], [4.943, 0.377, 12.039], [6.843, 3.628, 5.788], [3.427, 6.745, 11.317], [4.642, 7.811, 11.207], [3.166, 4.37, 12.374], [5.814, 7.024, 12.013], [10.235, 8.827, 12.901], [8.656, 5.58, 6.258], [8.038, 7.487, 13.12], [0.212, 9.227, 6.657], [0.247, 3.795, 11.296], [4.4, 2.756, 8.634], [9.531, 3.574, 12.379], [8.275, 7.118, 6.738], [8.725, 7.378, 9.849], [1.461, 8.728, 10.948], [4.267, 8.167, 5.295], [3.259, 9.254, 6.045], [3.869, 7.798, 8.414], [1.657, 8.867, 5.934], [5.261, 3.991, 6.048], [7.559, 2.278, 13.454], [8.041, 6.194, 10.759], [1.705, 6.93, 13.086], [4.216, 2.88, 5.423], [4.46, 9.329, 11.811], [7.079, 0.777, 13.998], [7.293, 6.386, 12.186], [3.605, 3.282, 9.964], [1.594, 2.156, 5.817], [10.28, 0.24, 6.17], [2.362, 7.375, 8.841], [4.909, 7.993, 9.642], [2.151, 9.497, 13.596], [8.092, 7.309, 8.358], [8.366, 1.578, 9.537], [3.837, 1.606, 11.945], [7.087, 3.165, 11.047], [3.715, 9.208, 7.616], [7.882, 3.48, 12.422], [8.486, 8.713, 10.838], [5.203, 6.975, 5.974], [7.309, 4.932, 12.929], [8.313, 3.641, 7.943], [8.021, 10.17, 13.181], [8.688, 8.856, 12.479], [0.012, 2.103, 7.968], [10.314, 7.145, 9.702], [4.516, 6.73, 7.414], [3.172, 1.799, 6.094], [5.078, 5.465, 5.349], [3.427, 1.845, 7.705], [0.997, 5.226, 11.347], [10.026, 3.708, 9.89], [3.462, 0.288, 5.538], [4.916, 3.97, 7.661], [5.516, 0.475, 13.558], [6.256, 0.648, 11.11], [9.313, 2.744, 8.836], [2.338, 5.81, 12.059], [0.502, 9.185, 8.276], [0.344, 4.571, 18.933], [4.406, 4.281, 22.892], [1.93, 2.526, 24.65], [4.739, 6.03, 24.704], [9.988, 2.523, 24.705], [1.93, 6.028, 24.651], [3.082, 4.167, 18.932], [9.509, 6.012, 19.556], [3.296, 9.527, 23.177], [7.178, 9.529, 24.649], [5.884, 7.776, 24.279], [0.632, 4.273, 24.28], [4.406, 0.778, 22.893], [1.878, 7.778, 22.691], [0.631, 7.774, 24.278], [2.705, 8.265, 18.772], [8.267, 9.222, 17.541], [0.634, 0.774, 24.28], [8.547, 9.526, 23.177], [0.605, 2.537, 20.432], [3.046, 6.068, 20.801], [9.658, 0.775, 22.892], [4.315, 2.505, 19.537], [7.129, 7.774, 22.692], [0.492, 9.515, 20.77], [1.93, 9.526, 24.65], [0.217, 0.564, 18.812], [7.18, 6.029, 24.651], [9.999, 2.74, 17.002], [3.046, 9.548, 21.018], [6.996, 4.152, 20.586], [7.811, 7.226, 19.061], [5.784, 9.651, 20.656], [1.656, 7.87, 20.468], [1.682, 4.372, 20.502], [3.295, 6.03, 23.177], [5.881, 0.777, 24.279], [4.738, 9.527, 24.704], [7.176, 2.526, 24.649], [4.3, 9.583, 19.186], [9.385, 9.569, 19.196], [9.989, 6.024, 24.702], [1.878, 4.277, 22.694], [5.19, 7.729, 19.353], [8.545, 2.524, 23.178], [8.546, 6.025, 23.177], [4.736, 2.53, 24.705], [5.244, 6.249, 17.278], [3.026, 2.567, 21.077], [10.466, 7.748, 18.97], [9.656, 4.273, 22.893], [8.295, 2.506, 21.066], [3.296, 2.529, 23.177], [7.128, 0.776, 22.693], [8.178, 0.998, 18.93], [5.881, 4.278, 24.28], [9.692, 2.553, 18.882], [7.126, 4.278, 22.694], [5.793, 5.832, 20.751], [1.879, 0.779, 22.692], [9.657, 7.776, 22.89], [6.727, 7.699, 20.668], [8.262, 9.505, 20.906], [5.29, 9.434, 17.324], [6.934, 0.861, 20.564], [3.031, 0.861, 18.999], [4.407, 7.779, 22.89], [9.988, 9.524, 24.704], [1.581, 0.716, 20.475], [0.52, 6.1, 20.913], [4.528, 5.782, 19.104], [8.285, 5.944, 21.148], [1.482, 4.672, 16.5], [3.705, 0.962, 15.961], [6.953, 0.185, 17.418], [0.911, 8.689, 16.488], [7.149, 4.119, 16.417], [8.349, 4.26, 19.062], [5.618, 4.022, 18.969], [10.384, 1.325, 14.648], [7.16, 0.831, 15.557], [4.458, 7.787, 14.936], [6.478, 7.845, 17.706], [5.584, 1.026, 18.848], [5.728, 2.489, 20.987]]}, "structure_after_r2SCAN": {"cell_angstrom": [10.5, 10.5, 30.0], "elements": "Si Si O O O O Si Si O Si Si Si O O Si O O O O O Si Si Si O Si Si O O Si Si O Si O O O O O Si Si O O O O O O O O O O O Si O Si O O O Si O O O Si O O O O O O O O Si Si O O O O O O O O Hf Hf O Hf Hf O O Hf O O Hf Hf O O O Hf O O O O O O O Hf O O Hf Hf Hf Hf O O Hf Hf O O O Hf Hf O O O O O O Hf O O Hf Hf O O O O Hf O O Hf O O O Hf O Hf O Cs Cs Mg Cs Cs O O Cs O Cs Mg O O", "tags": "0101000101110111110101010110000011101111000110111011010110100001100110101222221122222221122112121212111111122221122122211121221212122111112211111111111111111", "positions_angstrom": [[0.085, 1.847, 6.366], [1.061, 8.147, 9.433], [5.733, 1.923, 9.029], [1.491, 2.614, 11.498], [9.48, 2.924, 5.735], [9.494, 8.159, 6.306], [8.336, 3.964, 6.362], [1.425, 8.487, 12.559], [6.788, 7.422, 6.077], [3.115, 2.897, 11.489], [6.894, 1.794, 10.143], [5.053, 0.346, 12.122], [6.843, 3.628, 5.788], [3.518, 6.705, 11.283], [4.717, 7.799, 11.219], [3.237, 4.313, 12.383], [5.905, 6.967, 11.935], [10.313, 8.688, 12.828], [8.656, 5.58, 6.258], [8.123, 7.427, 13.08], [0.212, 9.227, 6.657], [0.334, 3.758, 11.26], [4.4, 2.756, 8.634], [9.612, 3.614, 12.335], [8.275, 7.118, 6.738], [8.767, 7.315, 9.835], [1.497, 8.715, 10.891], [4.267, 8.167, 5.295], [3.259, 9.254, 6.045], [3.869, 7.798, 8.414], [1.657, 8.867, 5.934], [5.261, 3.991, 6.048], [7.672, 2.235, 13.361], [8.116, 6.117, 10.73], [1.732, 6.844, 12.977], [4.216, 2.88, 5.423], [4.589, 9.298, 11.858], [7.306, 0.729, 13.95], [7.364, 6.326, 12.162], [3.635, 3.247, 9.978], [1.594, 2.156, 5.817], [10.28, 0.24, 6.17], [2.362, 7.375, 8.841], [4.899, 8.025, 9.633], [2.249, 9.404, 13.502], [8.092, 7.309, 8.358], [8.372, 1.554, 9.486], [3.92, 1.564, 11.989], [7.154, 3.168, 10.997], [3.715, 9.208, 7.616], [7.966, 3.458, 12.379], [8.545, 8.652, 10.778], [5.203, 6.975, 5.974], [7.367, 4.887, 12.915], [8.313, 3.641, 7.943], [8.132, 10.123, 13.024], [8.773, 8.786, 12.414], [0.012, 2.103, 7.968], [10.352, 7.079, 9.634], [4.516, 6.73, 7.414], [3.172, 1.799, 6.094], [5.078, 5.465, 5.349], [3.427, 1.845, 7.705], [1.142, 5.155, 11.216], [10.071, 3.678, 9.868], [3.462, 0.288, 5.538], [4.916, 3.97, 7.661], [5.712, 0.471, 13.601], [6.298, 0.631, 11.094], [9.313, 2.744, 8.836], [2.439, 5.748, 12.001], [0.502, 9.185, 8.276], [1.741, 4.327, 18.648], [5.844, 4.049, 22.629], [3.367, 2.293, 24.387], [6.176, 5.798, 24.441], [11.426, 2.291, 24.441], [3.367, 5.796, 24.387], [4.475, 3.91, 18.705], [10.92, 5.798, 19.26], [4.733, 9.295, 22.914], [8.616, 9.297, 24.385], [7.321, 7.544, 24.015], [2.07, 4.04, 24.016], [5.844, 0.546, 22.63], [3.316, 7.546, 22.428], [2.069, 7.542, 24.015], [4.096, 8.084, 18.505], [9.63, 9.139, 17.162], [2.072, 0.541, 24.016], [9.984, 9.294, 22.914], [1.998, 2.325, 20.201], [4.455, 5.836, 20.527], [11.096, 0.543, 22.629], [5.721, 2.255, 19.319], [8.566, 7.542, 22.428], [1.871, 9.27, 20.48], [3.367, 9.294, 24.387], [1.597, 0.366, 18.614], [8.618, 5.797, 24.388], [11.388, 2.417, 16.781], [4.438, 9.308, 20.766], [8.409, 3.914, 20.34], [9.201, 7.029, 18.704], [7.204, 9.398, 20.452], [3.054, 7.657, 20.189], [3.073, 4.143, 20.248], [4.732, 5.798, 22.914], [7.319, 0.544, 24.016], [6.175, 9.294, 24.44], [8.614, 2.294, 24.386], [5.701, 9.355, 19.009], [10.776, 9.349, 18.884], [11.427, 5.792, 24.438], [3.316, 4.045, 22.431], [6.563, 7.475, 19.169], [9.983, 2.292, 22.915], [9.983, 5.792, 22.913], [6.173, 2.298, 24.442], [6.541, 5.972, 17.053], [4.423, 2.334, 20.829], [11.834, 7.541, 18.594], [11.094, 4.04, 22.63], [9.737, 2.283, 20.767], [4.733, 2.297, 22.914], [8.566, 0.544, 22.429], [9.546, 0.779, 18.662], [7.318, 4.046, 24.017], [11.054, 2.337, 18.694], [8.564, 4.046, 22.431], [7.223, 5.587, 20.521], [3.316, 0.547, 22.429], [11.094, 7.543, 22.626], [8.17, 7.465, 20.411], [9.681, 9.25, 20.592], [6.603, 9.133, 17.132], [8.35, 0.612, 20.329], [4.4, 0.642, 18.817], [5.845, 7.546, 22.627], [11.426, 9.292, 24.44], [2.967, 0.497, 20.3], [1.924, 5.897, 20.601], [5.909, 5.522, 18.952], [9.708, 5.756, 20.853], [3.052, 4.103, 16.233], [3.141, 0.041, 16.373], [8.107, -0.041, 17.202], [0.343, 7.169, 15.74], [8.316, 3.793, 16.276], [9.735, 4.057, 18.775], [7.01, 3.768, 18.742], [10.699, 0.946, 14.572], [7.724, 0.765, 15.443], [4.97, 7.589, 15.392], [7.705, 7.547, 17.49], [6.95, 0.739, 18.677], [7.152, 2.251, 20.75]]}, "run_times": ["melt and quench of 2 cells with the learned potential PET-MAD, 64 runs (157 atoms): 2,923 to 5,324 s each on 4 vCPUs (AMD EPYC, Intel Xeon).", "r²SCAN relaxation, 126 runs (157 atoms): 111 to 1,093 s each on 16 vCPUs (AMD EPYC, Intel Xeon).", "HSE06 single point, 4 runs (157 atoms): 379 to 848 s each on 16 vCPUs (AMD EPYC, Intel Xeon)."]}